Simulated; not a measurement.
{"formula": "Ba2MnTeSe2", "space_group": "Pnma", "property": "dielectric response", "method": {"name": "r²SCAN+rVV10 finite displacements for the vibrations and the Born charges, by forces and Berry phases, and PBEsol+U (U = 3.9 eV on Mn) perturbation theory for the electronic permittivity, at 0 K, in its magnetic order and averaged over that order's domains", "program": "dft", "known_error": "In our tests on magnetic insulators, nearly all with a U, PBEsol's electronic permittivity on its own structures was typically 17% above the measured one (17 crystals, whose mean errors ran from 5 to 40%), and in CrN, where it stood in as it does here, both permittivities were about 35% above those of one measured film."}, "notes": ["The indices and the reflectance, at normal incidence, hold well below the gap and above the vibrations, and the polarisability is by Clausius and Mossotti's relation. A single permittivity is a mean over directions, and the single index and the reflectance follow from the mean electronic permittivity. The principal indices are listed lowest first, and the birefringence is their spread.", "Tensors have x along a and y in the plane of a and b, and a Born tensor is that of the atom at its site's listed position, with a row for each direction of the field. An element's sites are numbered in the structure's order.", "The listed frequencies are harmonic, at Γ and transverse, with each degenerate set given once. Stability away from Γ wasn't calculated.", "The values leave out spin–orbit coupling.", "The remaining notes are on the crystal's structure and ground state.", "Without a U, the gap in r²SCAN+rVV10 of a compound with moments on an open d shell can be several times too narrow.", "r²SCAN+rVV10 can choose the wrong magnetic order, or give one to a crystal that really has none."], "caution": "Some of these results are doubtful; see the notes after them.", "structure": {"cell": {"a": 9.248, "b": 4.597, "c": 18.074}, "sites": [["Ba", "4c", 0.0826, 0.25, 0.2122], ["Ba", "4c", 0.2274, 0.25, 0.9573], ["Mn", "4c", 0.1354, 0.25, 0.6371], ["Te", "4c", 0.0034, 0.25, 0.4016], ["Se", "4c", 0.1823, 0.25, 0.7734], ["Se", "4c", 0.3768, 0.25, 0.5733]], "relaxed_in": "r²SCAN+rVV10", "starting_structure": "a calculated one from the Materials Project"}, "values": {"static_permittivity": 12.0, "electronic_permittivity": 6.37, "ionic_permittivity": 5.58, "refractive_index": 2.52, "principal_refractive_indices": [2.502, 2.521, 2.551], "birefringence": 0.049, "reflectance_below_the_gap": 0.187, "electronic_polarisability_Å3_per_formula_unit": 29.4, "static_permittivity_tensor": [[12.1, 0, 0], [0, 12.1, 0], [0, 0, 11.7]], "electronic_permittivity_tensor": [[6.26, 0, 0], [0, 6.51, 0], [0, 0, 6.35]], "born_charges_e": [{"site": "Ba1", "mean": 2.54, "tensor": [[2.55, 0, -0.47], [0, 2.83, 0], [-0.61, 0, 2.24]]}, {"site": "Ba2", "mean": 2.71, "tensor": [[2.89, 0, 0.06], [0, 2.25, 0], [-0.03, 0, 3.0]]}, {"site": "Mn", "mean": 1.7, "tensor": [[1.39, 0, -0.07], [0, 2.04, 0], [-0.06, 0, 1.67]]}, {"site": "Te", "mean": -2.16, "tensor": [[-1.94, 0, -0.12], [0, -2.81, 0], [-0.14, 0, -1.73]]}, {"site": "Se1", "mean": -2.4, "tensor": [[-2.19, 0, -0.05], [0, -2.2, 0], [-0.1, 0, -2.8]]}, {"site": "Se2", "mean": -2.4, "tensor": [[-2.7, 0, 0.22], [0, -2.11, 0], [0.16, 0, -2.37]]}], "infrared_active_frequencies_cm-1": [37, 54, 59, 62, 73, 77, 79, 85, 89, 92, 94, 101, 103, 104, 107, 114, 114, 116, 133, 140, 147, 153, 191, 211, 214, 217, 224], "permittivity_that_each_adds": [0.01, 0.03, 0.0, 0.05, 0.0, 0.11, 0.18, 0.14, 0.13, 0.01, 0.16, 0.06, 0.17, 0.78, 0.65, 0.51, 1.22, 0.28, 0.29, 0.07, 0.0, 0.02, 0.31, 0.02, 0.19, 0.0, 0.2], "other_optical_frequencies_cm-1": [33, 33, 38, 52, 57, 57, 61, 62, 66, 66, 68, 70, 75, 78, 79, 79, 86, 88, 91, 97, 98, 101, 103, 103, 108, 109, 112, 114, 115, 116, 125, 125, 131, 146, 150, 191, 192, 192, 217, 220, 223, 239], "highest_polar_longitudinal_frequency_cm-1": 238}, "ground_state": {"method": "r²SCAN+rVV10", "program": "dft", "energy_above_hull_meV_per_atom": 0, "magnetic_order": "antiferromagnetic"}, "notes_on_the_results": {"notes": ["Perturbation theory here doesn't take r²SCAN with spin, so the electronic permittivity is PBEsol+U's, on the same structure. HSE06 gave no electronic permittivity. One of its runs stopped before its end. So PBEsol stood in for HSE06, with a U of 3.9 eV on Mn. In our tests PBEsol+U's value was 8 to 34% above HSE06's in seven magnets, and 81% in one with a narrow gap, so it doesn't compare well with another crystal's in HSE06.", "Of the 5.58 that the ions add to the mean permittivity, 1.22 comes from the vibration at 114 cm⁻¹ (kinetic energy 68% Se and 31% Ba), 0.78 from that at 104 cm⁻¹ (62% Ba and 26% Te) and 0.65 from that at 107 cm⁻¹ (62% Ba and 27% Se). The lowest vibration that adds 0.1 or more is at 77 cm⁻¹ (54% Te, 24% Se and 17% Ba), and adds 0.11. The polar vibrations' mean frequency, weighted by what each adds and taken over inverse squares, is 111 cm⁻¹. That leaves out those under 77 cm⁻¹, which together add only 0.09.", "The lowest optical vibration's kinetic energy is 47% Ba, 24% Te and 21% Se, and the highest one's 52% Mn and 44% Se.", "The structure's symmetry forbids piezoelectricity.", "A comparison in PBEsol, with a U of 3.9 eV on Mn, without dispersion forces, on the crystal relaxed again, gave no result. One of its runs stopped before its end. That relaxation, and any run in PBEsol with phonons or Berry phases, count in this record's times, but not in its values."]}, "run_times": {"this_property": ["r²SCAN+rVV10 finite-difference Γ-point phonons with their ground state (48 atoms, 12 k-points, spin-polarised): 59 min on 16 vCPUs (Intel Xeon).", "r²SCAN+rVV10 single point with Berry-phase polarisation, 37 runs (48 atoms, 32 k-points, spin-polarised): 2.1 to 16 min each on 16 vCPUs, summing to 3.5 h.", "HSE06 single point (48 atoms, 4 k-points, spin-polarised): 3.2 min on 16 vCPUs (Intel Xeon).", "HSE06 DFPT permittivity and Born charges with their ground state, unfinished (48 atoms, 4 k-points, spin-polarised): 10 h on 32 vCPUs (Intel Xeon).", "PBEsol+U single point, 3 runs (48 atoms, spin-polarised): from 16 s (8 k-points) to 96 s (24 k-points) on 16 vCPUs, summing to 3.0 min.", "PBEsol+U single point with band energies, 4 runs (48 atoms, spin-polarised): from 64 s (36 k-points, bands at 5 k-points) to 2.9 min (24 k-points, bands at 34 k-points) on 16 vCPUs, summing to 8.1 min.", "PBEsol+U DFPT permittivity and Born charges with their ground state (48 atoms, 12 k-points, further k-points of its own for the field's response, spin-polarised): 15 min on 16 vCPUs (Intel Xeon).", "PBEsol+U relaxation (48 atoms, 8 k-points, spin-polarised, 5 steps): 33 s on 16 vCPUs (AMD EPYC).", "PBEsol+U DFPT Γ-point phonons, permittivity and Born charges with their ground state, unfinished (48 atoms, 18 k-points, spin-polarised): 1.9 h on 32 vCPUs (Intel Xeon).", "Together these used 459 vCPU-hours."]}}